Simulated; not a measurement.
{"formula": "C5H12ClGaO", "space_group": "P2_1/c", "property": "refractive index and optical absorption", "method": {"name": "r²SCAN+rVV10 by independent particles, moved to HSE06's gap, without excitons, local fields, phonons or spin–orbit coupling", "program": "dft", "known_error": "In our tests on three crystals of molecules or rare-gas atoms the refractive index was 6 to 9% too high, partly because their relaxed cells are denser than the measured ones."}, "notes": ["The onsets rest on HSE06's gap, which is too narrow in such crystals, and leave out excitons, which lower a real edge and so take back much of that error, or reverse it. In our two tests, that gap lay 0.3 and 0.4 eV above the measured edge of absorption.", "The remaining notes are on the crystal's structure and ground state.", "In a crystal of molecules, the gap in r²SCAN+rVV10 was typically 35 to 45% narrower than by G₀W₀ in our tests."], "structure": {"cell": {"a": 7.034, "b": 14.919, "c": 9.546, "beta": 125.2}, "sites": [["Ga", "4e", 0.1275, 0.0335, 0.1771], ["H", "4e", 0.0218, 0.2272, 0.1178], ["H", "4e", 0.0507, 0.0979, 0.3854], ["H", "4e", 0.0567, 0.2341, 0.9488], ["H", "4e", 0.125, -0.0024, 0.7192], ["H", "4e", 0.1745, 0.5104, 0.9504], ["H", "4e", 0.1692, 0.7047, 0.0624], ["H", "4e", 0.2403, 0.6631, 0.8391], ["H", "4e", 0.3194, 0.6422, 0.4252], ["H", "4e", 0.4712, 0.7198, 0.8523], ["H", "4e", 0.4766, 0.6017, 0.8675], ["H", "4e", 0.4785, 0.2053, 0.8903], ["H", "4e", 0.4839, 0.0865, 0.8784], ["C", "4e", 0.0484, 0.0305, 0.3402], ["C", "4e", 0.0717, 0.7325, 0.5215], ["C", "4e", 0.2367, 0.6538, 0.6111], ["C", "4e", 0.363, 0.6597, 0.8041], ["C", "4e", 0.4088, 0.6464, 0.5638], ["O", "4e", 0.0943, 0.573, 0.5534], ["Cl", "4e", 0.4582, 0.0954, 0.2539]], "relaxed_in": "r²SCAN+rVV10", "starting_structure": "a measured one from the Crystallography Open Database"}, "values": {"refractive_index_at_long_wavelengths": 1.56, "electronic_permittivity": 2.44, "refractive_index_at_589_nm": 1.58, "refractive_index_at_589_nm_by_polarisation": {"along b": 1.57, "perpendicular to the ab plane": 1.57, "along a": 1.59}, "birefringence_at_long_wavelengths": 0.023, "birefringence_at_589_nm": 0.026, "abbe_number": 56, "onset_of_direct_absorption_at_1_per_μm_eV": 6.35, "onset_above_band_gap_eV": 0.03, "onset_of_direct_absorption_at_10_per_μm_eV": 7.02, "direct_absorption_at_589_nm_per_μm": 0, "efficiency_of_an_ideal_solar_cell_0.5_μm_thick_by_direct_absorption_percent": 0.0}, "ground_state": {"method": "r²SCAN+rVV10", "program": "dft", "energy_above_hull_meV_per_atom": 65, "magnetic_order": "none"}, "notes_on_the_results": {"notes": ["Every transition is moved up by 0.96 eV, which makes the least direct gap 6.32 eV, as in HSE06. That is also its band gap.", "The transition across r²SCAN+rVV10's least direct gap, at Γ, is allowed: its Kane energy 2|p|²/m is 2.32 eV, as a mean over polarisations. That is summed over the 2 transitions within about 0.03 eV of the lowest.", "Some polarisation reaches 1 per μm at 6.32 eV, and at 6.90 eV all of them do, a spread of 0.59 eV. The first polarisation lies at 17° from c and the last at 54° from a, 88° apart.", "Up to 13 eV, the mean ε₂, smoothed by 0.1 eV, has peaks of 2.7 at 10.2 eV and 2.9 at 11.4 eV."]}, "run_times": {"this_property": ["HSE06 single point with band energies (80 atoms, 8 k-points, bands at 4 k-points): 50 s on 32 vCPUs (Intel Xeon).", "r²SCAN+rVV10 single point with independent-particle optics (80 atoms, 20 k-points, 312 bands, k·p interpolation between the k-points): 98 s on 16 vCPUs (Intel Xeon).", "r²SCAN+rVV10 single point with independent-particle optics (80 atoms, 20 k-points, 1 k-point for the optics, 131 empty bands): 27 s on 16 vCPUs (AMD EPYC).", "Together these used 60 vCPU-minutes."]}}